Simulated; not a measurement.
{"formula": "Li2PbO3", "space_group": "C2/c", "property": "elastic stiffness", "method": {"name": "r²SCAN, from the stresses under strains of about 1% with the atoms relaxed, at 0 K", "program": "dft", "known_error": "In our tests of r²SCAN on semiconductors and insulators without moments, the bulk modulus was typically 6% from the measured one (167 crystals), and the shear modulus 4%, mostly too high (57)."}, "notes": ["The constants are the independent ones, in Voigt's notation, with x along a and y in the plane of a and b.", "The first three moduli are a polycrystal's, as Hill's means of Reuss's and Voigt's bounds, and they give the sound speeds and the Debye temperature. The hydrostatic bulk modulus is a single crystal's, in the limit of zero pressure. The minimum conductivity is Cahill's estimate of what vibrations alone would carry in the same solid fully disordered, at high temperature, and isn't the crystal's.", "An elastically stable crystal can still have unstable vibrations.", "The values leave out spin–orbit coupling.", "The remaining notes are on the crystal's structure and ground state.", "The gap in r²SCAN is typically 20 to 30% too narrow, by our tests."], "caution": "The crystal's structure or ground state is in some doubt; see the notes after the results.", "values": {"bulk_modulus_GPa": 91.9, "shear_modulus_GPa": 52.6, "young_modulus_GPa": 132, "poisson_ratio": 0.26, "elastically_stable": true, "elastic_constants_GPa": {"C11": 136, "C12": 53.8, "C13": 39.0, "C22": 195, "C23": 63.9, "C33": 236, "C44": 52.9, "C55": 45.9, "C66": 53.5, "C15": 29.3, "C25": -11.0, "C35": 12.2, "C46": -17.1}, "density_g_per_cm3": 6.97, "hydrostatic_bulk_modulus_GPa": 86.1, "bulk_modulus_bounds_GPa": [86.1, 97.7], "shear_modulus_bounds_GPa": [47.4, 57.7], "universal_anisotropy_index": 1.2, "bulk_over_shear_modulus": 1.75, "young_moduli_along_x_y_z_GPa": [97.1, 149, 208], "linear_compressibilities_along_x_y_z_per_TPa": [6.71, 2.11, 2.79], "longitudinal_sound_speed_km_per_s": 4.82, "transverse_sound_speed_km_per_s": 2.75, "mean_sound_speed_km_per_s": 3.05, "debye_temperature_K": 413, "minimum_lattice_thermal_conductivity_W_per_m_K": 1.2}, "structure": {"cell": {"a": 5.398, "b": 9.28, "c": 5.464, "beta": 110.57}, "sites": [["Li", "4e", 0, 0.2425, 0.25], ["Li", "4e", 0, 0.9194, 0.25], ["Pb", "4e", 0, 0.5895, 0.25], ["O", "4c", 0.25, 0.25, 0], ["O", "8f", 0.2427, 0.4205, 0.5098]], "relaxed_in": "r²SCAN", "starting_structure": "a calculated one from the Materials Project"}, "ground_state": {"method": "r²SCAN", "program": "dft", "energy_above_hull_meV_per_atom": 0, "magnetic_order": "none"}, "notes_on_the_results": {"notes": ["The remaining notes are on the crystal's structure and ground state.", "Learned potentials relaxed some other structures of this formula and put them higher, and DFT didn't calculate them, so one may still be lower."]}, "run_times": {"this_property": ["r²SCAN relaxation in a fixed cell for the elastic constants, 9 runs (12 atoms, 160 k-points): from 7 s (1 step) to 28 s (6 steps) on 16 vCPUs (AMD EPYC), summing to 2.5 min."]}}